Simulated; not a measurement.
{"formula": "Y2IrPtGa4", "space_group": "Amm2", "property": "orbital make-up of the electronic states", "method": {"name": "r²SCAN, with Löwdin's projections of the states", "program": "our DFT code", "known_error": "In our tests on 61 crystals, our DFT code and VASP agreed within 0.05 eV on a centre and 1 point on a share nine times in ten, but another choice of orbitals often changes a share by 10 to 60% of itself, and typically moves a centre by 0.1 eV, or by 0.3 for an early metal's d and 0.7 for a metal's p."}, "notes": ["Our DFT code projects the states on free atoms' orbitals, made orthogonal by Löwdin's method, and our own script averages over energy, so counts and shares are approximate.", "A shell's centre is the mean energy of the middle 80% of its filled states, over all its element's atoms, and its marks are the means around their 10% and 90% points. Its count includes its share of the bonds, so a formally empty shell has one too.", "Energies are from the Fermi level, and states are counted down to −12 eV, or −17 for Y 4d, Ga 4s and Ga 4p. A shell may have gaps between its marks, so its centre is a mean and needn't be a level. Weight in a distant band can pull a mark far out, and the centre too.", "Densities of states are of both spins, and are converged to about 5%, except beside narrow peaks and in dips. Those at the Fermi level are averaged over about 0.1 eV, so beside a steep edge they take in its tail.", "The rest of the states lies in shells that aren't named, such as most elements' outer s, or in no orbital, as between the atoms. Most metals' empty p shells aren't projected on, so their neighbours' counts and shares take in part of that weight.", "The d shell of Y is wide enough to take in part of the neighbours' states, so its weight in the filled states and at the Fermi level can be too high.", "These states are calculated without spin–orbit coupling, which would split Ir 5d and Pt 5d."], "structure": {"cell": {"a": 6.687, "b": 4.311, "c": 10.162}, "sites": [["Y", "2a", 0, 0, 0], ["Y", "2b", 0.5, 0, 0.1646], ["Ir", "2a", 0, 0, 0.2873], ["Pt", "2b", 0.5, 0, 0.8768], ["Ga", "4c", 0.1946, 0, 0.7164], ["Ga", "4c", 0.3028, 0, 0.4469]], "relaxed_in": "r²SCAN", "starting_structure": "a calculated one from the Open Quantum Materials Database"}, "values": {"filled_shells": {"Y 4d": {"electrons_per_atom": 2.0, "centre_eV": -2.69, "lower_mark_eV": -7.0, "upper_mark_eV": -0.3}, "Ir 5d": {"electrons_per_atom": 8.0, "centre_eV": -2.6, "lower_mark_eV": -4.5, "upper_mark_eV": -1.0}, "Pt 5d": {"electrons_per_atom": 8.9, "centre_eV": -3.73, "lower_mark_eV": -5.3, "upper_mark_eV": -2.0}, "Ga 4s": {"electrons_per_atom": 1.1, "centre_eV": -6.79, "lower_mark_eV": -9.2, "upper_mark_eV": -2.2}, "Ga 4p": {"electrons_per_atom": 2.2, "centre_eV": -3.13, "lower_mark_eV": -7.3, "upper_mark_eV": -0.5}}, "states_at_the_fermi_level_per_eV_per_atom": 0.47, "mean_states_per_eV_per_atom_in_ranges_from_the_fermi_level": {"−1.5 to 0 eV": 0.55, "−0.3 to 0 eV": 0.58, "0 to 0.3 eV": 0.41, "0 to 1.5 eV": 0.27}, "shares_at_the_fermi_level_percent": {"Y 4d": 36, "Ga 4p": 35, "Ir 5d": 13, "Pt 5d": 6, "Ga 4s": 4, "the rest": 6}, "states_at_the_fermi_level_per_eV_per_atom_of_its_element": {"Y 4d": 0.67, "Ir 5d": 0.48, "Pt 5d": 0.21, "Ga 4s": 0.034, "Ga 4p": 0.33}}, "ground_state": {"method": "r²SCAN", "program": "our DFT code", "energy_above_hull_meV_per_atom": 14, "magnetic_order": "none"}, "notes_on_the_results": {"notes": ["Within 1.5 eV of the Fermi level the density of states, per eV and atom and averaged over about 0.1 eV, is highest (0.65) at −1.00 eV. Within 1.5 eV of the Fermi level it is lowest (0.14) at +1.10 eV."]}, "run_times": {"this_property": ["Our DFT code, r²SCAN single point with density of states (8 atoms, 486 k-points, 2,890-point k-mesh for the density of states): 49 s on 16 vCPUs (AMD EPYC)."]}}